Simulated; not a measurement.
{"material": "amorphous SiO₂/largely crystalline HfO₂ with an oxide layer of 75% B and 25% Ag", "family": "dipole layers between amorphous silica and largely crystalline hafnia", "design": {"dopant": "Ag", "codopant": "B", "share": 75}, "added_cations_1e14_per_cm2": {"Ag": 1.81, "B": 5.44}, "method": "Learned potentials made this structure. NEP89 quenched the two films, and PET-MAD relaxed them, and then, with every mass set to 25 u, melted the middle of the stack at 5000 K, held it at 3200 K for 4.5 ps, cooled it to 1400 K in 9 ps and then to 100 K, and relaxed it. r²SCAN at 500 eV (PAW, Γ point, dipole correction) then relaxed it for up to 12 steps, towards 0.12 eV/Å. Atoms tagged 0 stayed where the potentials put them, and those tagged 2 moved as one body. The undoped stacks' and crystalline oxides' values were calculated beforehand in the DFT code, with the same PAW files. A threshold shift is the vacuum step of a blank, which is the same stack with a layer of HfO₂, less this stack's.", "check_against_measurements": "This method missed its check: for six elements, differences between mean shifts were 0.32 V off, where 0.25 was allowed and predicting no change gives 0.44. That supports a large change's direction, and not its size. The other quantities are unchecked. No measured shift was compared for Ag. No measured shift was compared for B.", "limits": "There is no silicon channel, gate metal or fixed charge, and the layer was put at the interface by hand. The potentials have no explicit long-range electrostatics. PET-MAD's energies favour large dipoles more than r²SCAN's do, so it probably exaggerates differences between layers. The slab's free faces can set its gap. The melt's height is fixed by an assumed volume for each oxide, which the added thickness mostly repeats.", "note": "This is one small glass. Its step scatters from glass to glass by 0.6 to 1.2 V, depending on the layer, so only the mean of many is a prediction. A state's shares are as the DFT code divides it among the atoms, and another division would give other shares.", "zero_of_the_shifts": "The blank only adds HfO₂ to HfO₂, which should shift nothing, yet its vacuum step lies 0.26 ± 0.05 V from that of the stack with no layer, for an unknown cause. So the zero of these shifts is unsure by about that much, and those from the blank were mostly more negative than the measured ones.", "threshold_shift_of_all_cells_V": {"mean": -0.613, "standard_error": 0.095, "cells": 127, "mean_from_the_stack_with_no_layer": -0.352}, "r2SCAN": {"vacuum_step_hafnia_less_silica_eV": 0.096, "slab_gap_eV": 3.48, "highest_filled_state_shares": {"O": 0.42, "Si": 0.01, "Hf": 0.02, "B": 0.0, "Ag": 0.55}, "lowest_empty_state_shares": {"O": 0.55, "Si": 0.11, "Hf": 0.05, "B": 0.01, "Ag": 0.29}, "threshold_shift_V": -1.435, "largest_force_left_eV_per_angstrom": 1.366, "dopants": {"Ag": {"effective_coordination_number": 4.71, "oxygen_bond_angstrom": 2.453, "share_of_its_oxygens_on_Si": 0.73, "share_of_its_oxygens_on_Hf": 0.55}, "B": {"effective_coordination_number": 2.96, "oxygen_bond_angstrom": 1.377, "share_of_its_oxygens_on_Si": 0.18, "share_of_its_oxygens_on_Hf": 0.82}}, "Si_O_Si_bridges": 43, "oxygens_on_one_Si": 10, "O_O_bonds": 0}, "structure_from_the_learned_potentials": {"cell_angstrom": [10.5, 10.5, 29.0], "elements": "O Si O O O O Si O O O Si O O O Si O O Si O Si O Si O O O Si O Si Si O Si Si O O O O Si O O O O O Si O O O O O Si Si Si Si O O O O O O O O Si O O Si Si Si O O Si O Si O Hf O O O Hf Hf Hf O O O Hf Hf O O O Hf Hf O O Hf O O O O Hf O O Hf Hf Hf O O O O O O Hf O Hf O O O O O Hf O Hf Hf O Hf O Hf O O O O O O Hf O Hf O O O O O Hf Hf O O O O O B O Ag O B O O O O B B B O Ag O B O", "tags": "101011110110010110111010100010111101110000100001001010100100000101101100222222211122122112121111122112221122211121212121212121212211221212111211111111111111111111", "positions_angstrom": [[6.501, 2.564, 14.062], [9.276, 6.598, 9.006], [0.947, 10.116, 9.843], [2.996, 5.014, 5.289], [7.438, 1.954, 11.574], [7.975, 8.058, 11.878], [10.101, 4.47, 13.01], [9.021, 10.288, 11.063], [1.563, 6.036, 7.02], [8.803, 6.114, 10.444], [0.05, 0.24, 11.084], [9.256, 2.443, 7.573], [2.486, 1.594, 9.013], [7.091, 10.087, 13.138], [8.118, 1.306, 7.462], [6.501, 10.159, 10.684], [9.948, 2.874, 16.104], [5.619, 5.34, 8.56], [2.959, 0.187, 11.381], [2.468, 0.198, 9.841], [8.844, 1.336, 13.882], [3.418, 9.474, 7.543], [4.793, 4.171, 12.136], [8.483, 7.932, 8.488], [2.576, 0.424, 14.009], [4.455, 5.193, 5.992], [5.246, 6.572, 5.629], [1.819, 4.564, 6.356], [7.046, 9.494, 14.662], [4.248, 5.209, 7.65], [2.262, 9.987, 12.695], [1.025, 3.257, 10.482], [8.715, 3.685, 12.957], [0.414, 4.298, 11.596], [0.328, 7.123, 8.952], [4.719, 6.843, 12.273], [7.688, 9.634, 11.718], [2.646, 3.272, 10.834], [0.644, 3.569, 8.86], [4.739, 2.2, 7.706], [10.146, 8.079, 6.578], [4.772, 8.794, 6.967], [8.33, 6.485, 11.93], [6.522, 4.073, 8.041], [7.016, 1.912, 6.428], [3.622, 9.763, 9.146], [6.17, 6.789, 8.088], [5.083, 2.013, 10.531], [5.922, 2.996, 6.95], [5.887, 7.631, 6.714], [6.576, 1.312, 10.359], [8.675, 8.676, 7.062], [0.67, 10.09, 12.442], [8.685, 10.321, 7.111], [0.323, 1.833, 10.93], [0.257, 4.085, 6.253], [2.465, 3.141, 6.878], [9.54, 6.071, 12.975], [2.119, 8.528, 7.396], [7.323, 1.287, 8.877], [10.026, 3.853, 7.707], [3.101, 0.407, 6.81], [5.366, 3.873, 5.69], [5.486, 5.544, 11.728], [0.922, 7.451, 7.459], [7.824, 2.346, 13.148], [7.005, 5.642, 12.259], [9.201, 5.213, 8.107], [4.064, 2.861, 11.547], [5.43, 5.487, 10.113], [3.167, 1.871, 7.558], [7.318, 8.254, 6.224], [9.691, 2.49, 22.182], [8.336, 9.493, 23.642], [3.086, 5.989, 23.652], [8.336, 5.989, 23.643], [9.704, 5.988, 22.175], [7.035, 4.237, 23.281], [9.704, 9.491, 22.173], [9.909, 5.64, 20.039], [3.5, 4.085, 17.695], [7.961, 5.832, 16.503], [1.789, 7.739, 23.282], [7.041, 7.74, 23.273], [10.361, 7.493, 17.365], [8.278, 0.753, 21.692], [5.886, 2.492, 23.71], [8.922, 2.829, 18.032], [8.11, 0.184, 19.51], [3.028, 4.232, 21.701], [7.46, 4.514, 18.305], [1.781, 0.741, 23.289], [7.643, 2.171, 16.57], [4.616, 9.598, 19.994], [7.612, 7.156, 19.18], [4.971, 7.612, 17.811], [9.22, 0.823, 15.77], [0.634, 2.49, 23.711], [5.557, 4.237, 21.897], [5.813, 2.361, 15.92], [9.051, 6.343, 18.237], [4.452, 5.99, 22.179], [0.308, 4.237, 21.899], [5.896, 5.995, 23.702], [9.247, 0.834, 17.975], [7.474, 2.273, 19.484], [3.04, 7.742, 21.697], [5.556, 0.744, 21.897], [4.44, 2.491, 22.188], [4.753, 2.613, 20.051], [3.725, 0.991, 19.251], [1.51, 8.265, 15.92], [5.897, 9.488, 23.703], [5.281, 5.796, 19.922], [5.567, 7.741, 21.885], [8.528, 9.411, 15.312], [7.034, 0.742, 23.28], [3.878, 6.185, 15.267], [4.451, 9.491, 22.181], [2.267, 10.052, 16.04], [3.077, 2.492, 23.67], [5.853, 7.782, 19.637], [8.278, 4.231, 21.693], [6.29, 3.883, 19.952], [0.644, 5.993, 23.706], [2.1, 6.674, 17.583], [3.085, 9.493, 23.653], [6.27, 0.061, 15.643], [0.308, 0.744, 21.898], [3.027, 0.753, 21.702], [4.35, 7.683, 14.165], [5.926, 4.4, 16.481], [1.783, 4.237, 23.288], [8.328, 2.492, 23.661], [4.08, 9.166, 15.523], [0.318, 7.74, 21.888], [1.74, 3.521, 16.27], [8.291, 7.742, 21.688], [5.188, 9.709, 17.229], [3.864, 5.958, 17.186], [6.768, 9.516, 18.555], [0.644, 9.487, 23.704], [9.978, 3.103, 19.901], [0.593, 0.472, 15.818], [0.484, 4.156, 14.342], [7.073, 4.938, 16.98], [3.175, 10.045, 17.809], [9.302, 7.278, 15.022], [2.364, 2.084, 18.203], [2.491, 3.199, 17.419], [6.291, 8.072, 14.56], [9.46, 9.54, 20.122], [2.874, 8.572, 13.027], [3.795, 2.087, 12.924], [3.468, 1.514, 14.086], [0.553, 3.49, 15.605], [10.174, 4.396, 19.516], [5.116, 1.197, 17.762], [4.768, 8.531, 10.825], [10.17, 4.519, 18.106], [1.172, 7.463, 16.978], [3.899, 1.779, 15.318]]}, "structure_after_r2SCAN": {"cell_angstrom": [10.5, 10.5, 29.0], "elements": "O Si O O O O Si O O O Si O O O Si O O Si O Si O Si O O O Si O Si Si O Si Si O O O O Si O O O O O Si O O O O O Si Si Si Si O O O O O O O O Si O O Si Si Si O O Si O Si O Hf O O O Hf Hf Hf O O O Hf Hf O O O Hf Hf O O Hf O O O O Hf O O Hf Hf Hf O O O O O O Hf O Hf O O O O O Hf O Hf Hf O Hf O Hf O O O O O O Hf O Hf O O O O O Hf Hf O O O O O B O Ag O B O O O O B B B O Ag O B O", "tags": "101011110110010110111010100010111101110000100001001010100100000101101100222222211122122112121111122112221122211121212121212121212211221212111211111111111111111111", "positions_angstrom": [[6.581, 2.625, 13.959], [9.276, 6.598, 9.006], [0.91, 10.154, 9.802], [2.996, 5.014, 5.289], [7.416, 2.005, 11.484], [7.955, 8.097, 11.692], [10.086, 4.584, 12.85], [8.974, 10.334, 10.931], [1.563, 6.036, 7.02], [8.721, 6.079, 10.395], [-0.008, 0.301, 11.022], [9.256, 2.443, 7.573], [2.486, 1.594, 9.013], [7.005, 10.057, 12.984], [8.118, 1.306, 7.462], [6.426, 10.208, 10.58], [10.365, 2.512, 15.698], [5.619, 5.34, 8.56], [2.909, 0.163, 11.364], [2.447, 0.189, 9.824], [8.909, 1.308, 13.625], [3.418, 9.474, 7.543], [4.719, 4.246, 12.122], [8.483, 7.932, 8.488], [2.53, 0.668, 13.922], [4.455, 5.193, 5.992], [5.246, 6.572, 5.629], [1.819, 4.564, 6.356], [7.225, 9.272, 14.405], [4.248, 5.209, 7.65], [2.171, 10.097, 12.716], [1.029, 3.286, 10.457], [8.734, 3.743, 12.803], [0.411, 4.411, 11.447], [0.328, 7.123, 8.952], [4.564, 6.893, 12.375], [7.64, 9.666, 11.571], [2.637, 3.265, 10.837], [0.644, 3.569, 8.86], [4.739, 2.2, 7.706], [10.146, 8.079, 6.578], [4.772, 8.794, 6.967], [8.27, 6.526, 11.876], [6.522, 4.073, 8.041], [7.016, 1.912, 6.428], [3.622, 9.763, 9.146], [6.17, 6.789, 8.088], [5.092, 2.139, 10.38], [5.922, 2.996, 6.95], [5.887, 7.631, 6.714], [6.541, 1.362, 10.304], [8.675, 8.676, 7.062], [0.588, 10.179, 12.402], [8.685, 10.321, 7.111], [0.292, 1.888, 10.908], [0.257, 4.085, 6.253], [2.465, 3.141, 6.878], [9.531, 6.157, 12.857], [2.119, 8.528, 7.396], [7.323, 1.287, 8.877], [10.026, 3.853, 7.707], [3.101, 0.407, 6.81], [5.366, 3.873, 5.69], [5.38, 5.651, 11.75], [0.922, 7.451, 7.459], [7.875, 2.387, 13.03], [6.916, 5.746, 12.238], [9.201, 5.213, 8.107], [4.108, 2.914, 11.467], [5.359, 5.552, 10.11], [3.167, 1.871, 7.558], [7.318, 8.254, 6.224], [10.112, 2.477, 21.686], [8.757, 9.481, 23.146], [3.506, 5.977, 23.156], [8.756, 5.976, 23.148], [10.124, 5.976, 21.679], [7.455, 4.224, 22.785], [10.124, 9.478, 21.677], [10.403, 5.59, 19.518], [3.911, 3.692, 17.085], [8.451, 5.709, 16.078], [2.21, 7.726, 22.786], [7.461, 7.727, 22.777], [11.063, 7.454, 16.931], [8.698, 0.741, 21.196], [6.307, 2.479, 23.214], [9.362, 2.77, 17.552], [8.515, 0.162, 19.114], [3.448, 4.219, 21.205], [8.076, 4.504, 18.007], [2.202, 0.729, 22.793], [7.91, 2.248, 16.229], [5.09, 9.645, 19.541], [8.17, 7.072, 18.628], [5.458, 7.613, 17.459], [9.296, 0.545, 15.43], [1.054, 2.477, 23.215], [5.977, 4.225, 21.401], [6.006, 2.492, 15.859], [9.655, 6.316, 17.678], [4.872, 5.977, 21.683], [0.728, 4.224, 21.403], [6.316, 5.982, 23.206], [9.553, 0.753, 17.526], [7.906, 2.227, 19.071], [3.46, 7.729, 21.202], [5.976, 0.731, 21.401], [4.86, 2.478, 21.692], [5.137, 2.583, 19.589], [4.066, 0.874, 18.932], [2.486, 8.153, 15.734], [6.317, 9.476, 23.207], [5.682, 5.683, 19.264], [5.987, 7.729, 21.389], [8.811, 9.111, 14.676], [7.455, 0.73, 22.784], [4.28, 6.088, 15.33], [4.871, 9.479, 21.685], [2.553, 10.293, 16.002], [3.498, 2.48, 23.174], [6.474, 7.719, 19.193], [8.699, 4.218, 21.197], [6.768, 3.81, 19.51], [1.065, 5.981, 23.21], [2.694, 6.489, 17.501], [3.506, 9.48, 23.157], [6.923, -0.096, 15.579], [0.728, 0.731, 21.402], [3.447, 0.741, 21.206], [4.199, 7.743, 14.326], [6.308, 4.498, 16.496], [2.203, 4.224, 22.792], [8.748, 2.479, 23.165], [4.373, 9.607, 15.234], [0.739, 7.728, 21.393], [2.084, 3.368, 15.648], [8.712, 7.729, 21.192], [5.544, 9.632, 16.979], [4.463, 5.684, 17.208], [7.222, 9.441, 18.247], [1.064, 9.474, 23.208], [10.429, 3.055, 19.412], [0.612, -0.22, 15.52], [0.538, 4.22, 14.102], [7.588, 4.953, 16.751], [3.504, 9.828, 17.7], [10.847, 8.142, 14.247], [2.644, 1.669, 17.343], [2.842, 2.898, 16.723], [6.24, 8.007, 14.45], [9.924, 9.54, 19.643], [2.686, 8.657, 13.117], [4.075, 1.943, 12.735], [3.674, 1.517, 13.928], [0.809, 3.343, 15.167], [10.657, 4.343, 18.994], [5.457, 1.128, 17.455], [4.741, 8.663, 11.086], [10.705, 4.426, 17.583], [1.92, 7.336, 16.755], [4.209, 1.709, 15.126]]}, "run_times": ["melt and quench of 2 cells with the learned potential PET-MAD, 64 runs (162 atoms): 2,825 to 5,617 s each on 4 vCPUs (AMD EPYC, Intel Xeon).", "r²SCAN relaxation, 127 runs (162 atoms): 125 to 1,172 s each on 16 vCPUs (AMD EPYC, Intel Xeon).", "HSE06 single point, 4 runs (162 atoms): 470 to 717 s each on 16 vCPUs (AMD EPYC, Intel Xeon)."]}